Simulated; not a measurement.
{"fragment": "Ta(CH2)(CH3)", "formula": "TaC2H5", "face": "TaSi₂(10-12)", "about": "Part of a network of reactions for the thermal atomic layer deposition of TaSi2 on itself. The slab was cut from the crystal at rev-vdW-DF2's lattice (a = 4.800, c = 6.586 Å), and is 7.6 Å thick, with its lowest 52% of atoms held and Si outermost. In rev-vdW-DF2 it had the lowest surface energy of 24 endings of 6 low-index faces that aren't polar, each in its smallest cell, at chemical potentials midway between those of the film's equilibria with its two neighbouring solids. In rev-vdW-DF2's tests of this slab with Cl, CO and an adatom, a finer k-mesh than the energies' moved an energy of adsorption by up to 0.009 eV (0.6%), a wider cell (where the site was the same) by 0.01 eV (0.7%), and more held layers by 0.06 eV (3.8%), where the percentages are of those energies' mean size.", "method": "Plane-wave PAW DFT. rev-vdW-DF2 made the structures and vibrations, from starts that learned potentials proposed, and r²SCAN+rVV10, optB88-vdW and RPBE are single points on those structures. optB88-vdW is close kin to rev-vdW-DF2, so their agreement shows little, and RPBE has no dispersion, so it binds large fragments too weakly. A star marks what is adsorbed. Each fragment is alone in its cell on a clean face, where a film that grows is crowded and rough. Energies are electronic, with no zero-point energy unless they say so. The slab is Ta27Si60, with its lowest 45 atoms held, in a cell of 1.53 nm² by 25 Å, with a dipole correction. Its k-mesh is 2×2 shifted for structures and 3×3 shifted for energies, which are extrapolated from a Gaussian smearing of 0.2 eV. Each energy had a search for lower electronic states. rev-vdW-DF2's also tested for a magnet, and the other methods have spin only where it found one. Free molecules and solids were relaxed in rev-vdW-DF2 too, in cells and meshes of their own, and each method has one cutoff for them and the slab. Atoms count as bonded within 1.22 times the sum of their covalent radii plus 0.1 Å, and hollows of different stacking aren't told apart. Wavenumbers are with the slab held still, so by the reduced mass the stretch of a bond to one of its atoms is too low, by up to about half where that atom is much the lighter.", "search": "The learned potential PET-MAD relaxed 112 starts, which were made by docking it at random sites. It then tried 64 changes to the lowest. Another learned potential relaxed 144 more starts. DFT relaxed 2 of the proposed structures.", "known_errors": ["Against 9 binding energies of H, O and small molecules on Ru, Rh and Ir, derived from measurements, the mean absolute error was 0.33 eV (29% of the mean size) in rev-vdW-DF2, 0.49 (43%) in r²SCAN+rVV10, 0.33 (29%) in optB88-vdW and 0.29 (25%) in RPBE. In rev-vdW-DF2, all of them were too strong. RPBE's error is mostly that of NH₃ and two alkanes, which it binds too weakly or not at all. In rev-vdW-DF2, 7 differences between them of over 0.2 eV (0.61 on average) were 25% off, and 100% had the right sign. So rev-vdW-DF2 missed our pass mark (0.2 eV and 25%, with differences under 50% off and 85% right in sign). Trends between faces are barely tested. No measured case had a halogen, a precursor or a large ligand, or was on Mo or a compound.", "In all 26 whole reactions that were checked against tabulated enthalpies (of metal halides, carbonyls and RuO₄), all four methods put the way from the gaseous precursor to the film too far uphill, by a mean 1.6 to 1.9 eV a molecule (47% to 57% of the mean size). Their spread doesn't show this error, and how it's shared among the steps is unknown.", "A random 75 early fragments were searched again, about three times as hard and from another seed. In rev-vdW-DF2 that found a state over 0.1 eV lower (3% of a mean formation energy) in 6 of them, by at most 0.8 eV. The larger ones among them had had about 50 to 65 starts on PET-MAD, where later ones have 112."], "first_starts_that_became_something_else_on_PET-MAD": {"Ta(CH3)* + CH2*": 6, "Ta(CH2)* + CH3*": 2}, "formation_energy_eV": {"reaction": "Ta(solid) + 2 CH4(g) → Ta(CH2)(CH3)* + 1.5 H2(g)", "rev-vdW-DF2": 0.99, "r²SCAN+rVV10": 0.76, "optB88-vdW": 0.99, "RPBE": 1.48, "range": "0.72 eV, 68% of their mean size (0.23 eV without RPBE)", "signs": "agree"}, "in_rev-vdW-DF2": {"bonded": "Ta to 4 Si and 2 Ta; C to 1 Si and 1 Ta", "bonds_to_the_slab_Å": {"Ta1–Si(s)": [2.5, 2.57, 2.67, 2.78], "Ta1–Ta(s)": [3.12, 3.13], "C2–Si(s)": [1.9], "C2–Ta(s)": [2.42]}, "own_bonds_Å": {"Ta1–C2": 2.31, "Ta1–H3": 2.24, "C2–H3": 1.12, "C2–H4": 1.1, "Ta1–C5": 2.17, "C5–H6": 1.1, "C5–H7": 1.11, "C5–H8": 1.1}, "bader_charge_e": -0.26, "bader_charges_e": {"Ta1": 1.32, "C2": -1.19, "H3": 0.02, "H4": 0.06, "C5": -0.5, "H6": 0.01, "H7": 0.01, "H8": 0.02}, "work_function_eV": {"clean": 4.94, "with_it": 4.63}, "d_band_centre_of_the_bonded_atoms_when_clean_eV": 0.62, "largest_move_of_a_slab_atom_Å": 0.56, "wavenumbers_cm-1": "52 81 107 130 144 151 249 376 396 461 468 488 541 755 859 1120 1263 1352 1362 2760 2894 2960 2989 3003", "poses_and_their_eV_above_it_on_the_structures_mesh": [["Ta to 4 Si and 2 Ta; C to 1 Si and 1 Ta", 0.0], ["Ta to 5 Si and 2 Ta; C to 1 Si and 1 Ta; H to 1 Ta", 0.06]], "structure_Å": "Ta1 0.00 0.00 0.93; C2 -1.26 -1.92 1.17; H3 -0.23 -2.14 1.56; H4 -1.96 -2.05 2.01; C5 0.28 0.22 3.08; H6 -0.69 0.11 3.60; H7 0.96 -0.56 3.47; H8 0.70 1.20 3.35; Si(s) -0.13 -0.02 -1.64; Ta(s) 0.65 2.53 -0.79; Ta(s) -2.48 -0.96 -0.69; Si(s) 1.66 -1.59 -0.62; Si(s) 2.38 0.76 -0.01; Si(s) -1.77 1.53 0.05; Si(s) -1.26 -3.27 -0.18"}, "run_times": ["a search for a fragment's poses with the learned potential PET-MAD (95 atoms): 1,149 s on 16 vCPUs (Intel Xeon).", "relaxations with a learned potential, and not DFT (95 atoms): 25 s on one shared H100.", "rev-vdW-DF2 relaxation of a slab, 3 runs (87 to 95 atoms): 36 to 908 s each on 16 vCPUs (AMD EPYC, Intel Xeon).", "rev-vdW-DF2 single point on a slab, with a search for lower electronic states, 4 runs (87 to 95 atoms): 24 to 463 s each on 16 vCPUs (AMD EPYC, Intel Xeon).", "r²SCAN+rVV10 single point on a slab, with a search for lower electronic states, 2 runs (87 to 95 atoms): 135 to 228 s each on 16 vCPUs (AMD EPYC).", "optB88-vdW single point on a slab, with a search for lower electronic states, 2 runs (87 to 95 atoms): 43 to 117 s each on 16 vCPUs (AMD EPYC, Intel Xeon).", "RPBE single point on a slab, with a search for lower electronic states, 2 runs (87 to 95 atoms): 48 to 365 s each on 16 vCPUs (AMD EPYC, Intel Xeon).", "rev-vdW-DF2 force constants of an adsorbate by finite differences in the DFT code, 2 runs (95 atoms): 515 to 530 s each on 16 vCPUs (AMD EPYC)."]}